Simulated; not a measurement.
{"material": "amorphous B₀.₅Zr₀.₅O₁.₀₇N₀.₄₆ on 4H-SiC", "family": "amorphous insulators on GaN and silicon carbide", "design": {"channel": "4H-SiC", "host": "Zr", "guest": "B", "share": 0.5, "nitrogen": 0.3}, "what": "one cell of amorphous B₀.₅Zr₀.₅O₁.₀₇N₀.₄₆", "formula": "Zr23B23N21O49", "method": "Quenched from the melt with the learned potential PET-MAD, which also gave the vibrations, and relaxed with its cell in r²SCAN (our DFT code). The gap with vibrations is from one snapshot, so its difference from the gap at rest is noisy. A gap is at Γ. It passes over one filled level for every 20 anions, and up to as many empty ones that are spread over fewer than ten atoms. The optical permittivity is from r²SCAN in VASP.", "check_against_measurements": {"summary": "Barriers for holes were compared with 18 photoemission values from three groups, mostly of simple oxides on GaN. A change of insulator within one group's values was 0.63 eV off, against 1.03 eV for predicting no change, but among the metal oxides alone it was hardly better than predicting no change. Barriers for electrons failed the same check (1.6 eV off, no better than no change), and oxynitrides, the interface's own dipole and the other properties are unchecked.", "properties": {"barrier for holes": {"bar": "missed, with an error in a change of 0.63 eV, where 0.5 was allowed and predicting no change gives 1.03", "least_change_taken_as_resolved": "0.65 eV"}}, "failed": {"barrier for electrons": "an error in a change of 1.63 eV, against a bar of 0.50 and 1.60 for predicting no change"}}, "known_limit": "Against 12 measured cases on GaN and SiC, ten of this method's conduction edges were within about 0.8 eV, as often high as low. MgO's was about 3 eV too low, and that of an oxide of Al and Ti 1.5 eV too high. So a change in the barrier for electrons between insulators was no better than predicting none.", "caveats": ["By our own rule, a cell is partly crystallised if its cations' strongest Bragg peak is over half a perfect crystal's. Glassy ones have 0.15 to 0.4 of it, and some lie between.", "The hybrid's gaps of these glasses can miss those of real films by about 2 eV either way. Silica's is 9.9 eV against a measured 8.9 (Afanas'ev and Stesmans, 2000), and MgO's barriers on GaN are 2.3 eV for holes and 0.1 for electrons, against a measured 1.2 and 2.8 (Supardan and colleagues, 2019)."], "quench_ps": 14.1, "partly_crystallised": false, "density_g_cm3": 3.897, "optical_permittivity_zz": 3.902, "gap_ev": {"r2scan": 3.473, "hse06": 4.357, "dielectric_dependent_pbe0": 5.168, "dielectric_dependent_pbe0_with_vibrations": 4.965}, "cations": {"B": {"anions_around": 2.87, "median_bond_angstrom": 1.399}, "Zr": {"anions_around": 6.565, "median_bond_angstrom": 2.16}}, "largest_force_left_ev_angstrom": 0.048, "structure_from_learned_potential": {"lattice_angstrom": [[11.344, 0.0, 0.0], [0.0, 11.344, 0.0], [0.0, 0.0, 11.344]], "sites_fractional": [["N", 0.5445, 0.152, 0.8106], ["B", 0.3875, 0.9744, 0.2871], ["N", 0.9687, 0.9962, 0.3082], ["N", 0.9358, 0.6419, 0.8928], ["B", 0.9989, 0.7441, 0.8539], ["O", 0.532, 0.8331, 0.6017], ["Zr", 0.9751, 0.6716, 0.2678], ["Zr", 0.5543, 0.6655, 0.6612], ["Zr", 0.2916, 0.5742, 0.7703], ["O", 0.3238, 0.4343, 0.6474], ["O", 0.0806, 0.2825, 0.5596], ["B", 0.578, 0.2574, 0.7455], ["O", 0.3072, 0.768, 0.741], ["Zr", 0.6356, 0.1051, 0.9717], ["O", 0.1766, 0.0285, 0.2232], ["Zr", 0.411, 0.2684, 0.9064], ["B", 0.5203, 0.5557, 0.2047], ["Zr", 0.5591, 0.9876, 0.7055], ["N", 0.8808, 0.8163, 0.1752], ["Zr", 0.4932, 0.8261, 0.0351], ["N", 0.4682, 0.4479, 0.2454], ["N", 0.6471, 0.7338, 0.9791], ["O", 0.5165, 0.9973, 0.0215], ["O", 0.008, 0.7675, 0.7361], ["O", 0.3394, 0.4351, 0.9346], ["Zr", 0.0304, 0.9222, 0.1504], ["O", 0.4658, 0.5974, 0.7877], ["N", 0.9441, 0.7737, 0.4395], ["Zr", 0.7784, 0.4422, 0.2751], ["N", 0.1748, 0.9823, 0.8244], ["O", 0.7433, 0.8746, 0.4086], ["Zr", 0.2422, 0.3459, 0.5055], ["N", 0.4728, 0.6736, 0.178], ["O", 0.7742, 0.2399, 0.8808], ["O", 0.6497, 0.1061, 0.2044], ["O", 0.0271, 0.6188, 0.0897], ["O", 0.3858, 0.6492, 0.5604], ["B", 0.8391, 0.8211, 0.4305], ["Zr", 0.0526, 0.7137, 0.5759], ["N", 0.3124, 0.5251, 0.3968], ["O", 0.1654, 0.6008, 0.8893], ["B", 0.2923, 0.42, 0.0472], ["B", 0.2128, 0.0914, 0.8281], ["N", 0.3399, 0.9533, 0.404], ["B", 0.7812, 0.3064, 0.7769], ["B", 0.0918, 0.1783, 0.5054], ["Zr", 0.5263, 0.2558, 0.2292], ["O", 0.4002, 0.7284, 0.3774], ["O", 0.0747, 0.2809, 0.2433], ["O", 0.7809, 0.3631, 0.4438], ["N", 0.3304, 0.7722, 0.9614], ["B", 0.0504, 0.3869, 0.2867], ["O", 0.5654, 0.0707, 0.539], ["O", 0.7026, 0.7161, 0.7599], ["Zr", 0.4111, 0.1239, 0.4592], ["B", 0.9298, 0.6069, 0.0157], ["O", 0.6451, 0.5513, 0.571], ["O", 0.1295, 0.4312, 0.374], ["O", 0.5682, 0.2369, 0.4047], ["O", 0.7419, 0.0364, 0.6517], ["B", 0.3641, 0.8072, 0.843], ["B", 0.1861, 0.5407, 0.3814], ["O", 0.8138, 0.1089, 0.3974], ["B", 0.1412, 0.2908, 0.8528], ["B", 0.0958, 0.9401, 0.9078], ["N", 0.2431, 0.2062, 0.8379], ["N", 0.864, 0.3973, 0.7557], ["N", 0.2023, 0.1492, 0.4464], ["O", 0.9605, 0.462, 0.2631], ["Zr", 0.6991, 0.1843, 0.5158], ["O", 0.527, 0.241, 0.0385], ["Zr", 0.1483, 0.9783, 0.4004], ["O", 0.6406, 0.5435, 0.1924], ["Zr", 0.202, 0.6717, 0.0464], ["B", 0.3747, 0.4306, 0.3226], ["N", 0.6911, 0.2834, 0.6814], ["Zr", 0.2387, 0.1985, 0.2306], ["O", 0.1487, 0.5817, 0.6495], ["O", 0.3884, 0.2589, 0.5832], ["O", 0.2489, 0.5104, 0.1111], ["B", 0.4076, 0.3483, 0.6651], ["O", 0.9261, 0.5687, 0.6065], ["B", 0.9273, 0.069, 0.3984], ["B", 0.3713, 0.6312, 0.444], ["O", 0.058, 0.823, 0.9334], ["B", 0.7434, 0.1814, 0.1627], ["N", 0.7229, 0.3007, 0.1891], ["B", 0.7879, 0.022, 0.7622], ["O", 0.4714, 0.8666, 0.8322], ["O", 0.0538, 0.2641, 0.9324], ["N", 0.4079, 0.0987, 0.2624], ["O", 0.0026, 0.0912, 0.4976], ["Zr", 0.9236, 0.1503, 0.9404], ["O", 0.2962, 0.3008, 0.0856], ["O", 0.8987, 0.0501, 0.7975], ["Zr", 0.7685, 0.964, 0.2442], ["O", 0.83, 0.5701, 0.0696], ["O", 0.1222, 0.6387, 0.3894], ["O", 0.4106, 0.8716, 0.2184], ["N", 0.3367, 0.3106, 0.3456], ["Zr", 0.3515, 0.8537, 0.5659], ["O", 0.6456, 0.86, 0.1811], ["N", 0.8193, 0.1074, 0.088], ["B", 0.6817, 0.7231, 0.8699], ["O", 0.0456, 0.0151, 0.9943], ["O", 0.1355, 0.3917, 0.7912], ["B", 0.4259, 0.753, 0.2594], ["O", 0.1682, 0.8506, 0.5316], ["O", 0.8085, 0.6261, 0.3041], ["O", 0.132, 0.785, 0.1913], ["Zr", 0.7251, 0.7016, 0.1459], ["O", 0.3815, 0.0086, 0.6346], ["Zr", 0.0031, 0.5159, 0.7686], ["Zr", 0.7865, 0.4564, 0.5964], ["O", 0.7044, 0.9805, 0.844], ["N", 0.4901, 0.3487, 0.7555]]}, "structure_after_r2scan": {"lattice_angstrom": [[11.628, -0.235, 0.137], [-0.235, 11.338, 0.14], [0.137, 0.14, 11.078]], "sites_fractional": [["N", 0.5379, 0.1551, 0.8039], ["B", 0.3861, 0.9764, 0.2857], ["N", 0.9599, 0.0125, 0.2874], ["N", 0.9327, 0.6295, 0.8987], ["B", 0.9972, 0.733, 0.8562], ["O", 0.5351, 0.8323, 0.5997], ["Zr", 0.9855, 0.6668, 0.2681], ["Zr", 0.5596, 0.6661, 0.6651], ["Zr", 0.2927, 0.5707, 0.766], ["O", 0.3203, 0.427, 0.6495], ["O", 0.078, 0.2617, 0.5709], ["B", 0.5746, 0.2631, 0.7373], ["O", 0.3144, 0.7686, 0.7449], ["Zr", 0.6292, 0.1163, 0.9647], ["O", 0.1781, 0.0219, 0.2246], ["Zr", 0.4053, 0.2704, 0.9036], ["B", 0.523, 0.5614, 0.2172], ["Zr", 0.5594, 0.9889, 0.6999], ["N", 0.8871, 0.8134, 0.1731], ["Zr", 0.5014, 0.8236, 0.039], ["N", 0.4649, 0.4502, 0.2442], ["N", 0.6566, 0.7353, 0.9919], ["O", 0.5261, 0.995, 0.0286], ["O", 0.0108, 0.7481, 0.7342], ["O", 0.3325, 0.4362, 0.9258], ["Zr", 0.0329, 0.9208, 0.1468], ["O", 0.4623, 0.5996, 0.7927], ["N", 0.9853, 0.801, 0.4212], ["Zr", 0.7847, 0.4474, 0.2562], ["N", 0.1596, 0.9884, 0.8149], ["O", 0.7761, 0.8718, 0.4155], ["Zr", 0.235, 0.3337, 0.5134], ["N", 0.4767, 0.6767, 0.188], ["O", 0.7692, 0.2401, 0.8732], ["O", 0.6496, 0.1114, 0.233], ["O", 0.0258, 0.6106, 0.0911], ["O", 0.3886, 0.6405, 0.5693], ["B", 0.8766, 0.8344, 0.4211], ["Zr", 0.062, 0.7086, 0.5686], ["N", 0.31, 0.523, 0.3995], ["O", 0.1656, 0.6052, 0.8849], ["B", 0.2886, 0.4202, 0.0436], ["B", 0.2007, 0.097, 0.8237], ["N", 0.3343, 0.9515, 0.4034], ["B", 0.7786, 0.3083, 0.7665], ["B", 0.0902, 0.1624, 0.5095], ["Zr", 0.5226, 0.2632, 0.2318], ["O", 0.3972, 0.7305, 0.3867], ["O", 0.079, 0.2753, 0.25], ["O", 0.779, 0.3664, 0.4346], ["N", 0.3373, 0.7707, 0.9691], ["B", 0.0522, 0.3799, 0.2924], ["O", 0.5662, 0.0687, 0.5247], ["O", 0.7033, 0.7183, 0.7647], ["Zr", 0.4087, 0.1216, 0.4647], ["B", 0.9272, 0.5957, 0.0245], ["O", 0.6491, 0.5561, 0.5734], ["O", 0.1282, 0.4246, 0.3831], ["O", 0.5576, 0.2506, 0.409], ["O", 0.7368, 0.0487, 0.6427], ["B", 0.372, 0.8039, 0.847], ["B", 0.1874, 0.534, 0.3858], ["O", 0.8198, 0.1186, 0.396], ["B", 0.1358, 0.2921, 0.8529], ["B", 0.0795, 0.9397, 0.898], ["N", 0.2352, 0.2114, 0.8381], ["N", 0.8654, 0.3974, 0.7435], ["N", 0.2001, 0.1386, 0.4529], ["O", 0.9663, 0.4521, 0.2651], ["Zr", 0.6963, 0.193, 0.5044], ["O", 0.5179, 0.2417, 0.0348], ["Zr", 0.146, 0.9639, 0.4042], ["O", 0.642, 0.5572, 0.2238], ["Zr", 0.2017, 0.6698, 0.045], ["B", 0.3705, 0.4297, 0.3228], ["N", 0.6881, 0.291, 0.673], ["Zr", 0.2374, 0.1949, 0.2347], ["O", 0.1536, 0.5786, 0.6408], ["O", 0.379, 0.2516, 0.5891], ["O", 0.2475, 0.5085, 0.1093], ["B", 0.4039, 0.3461, 0.6634], ["O", 0.9315, 0.5716, 0.5922], ["B", 0.9282, 0.0755, 0.3887], ["B", 0.3696, 0.6259, 0.4507], ["O", 0.0499, 0.82, 0.9297], ["B", 0.7295, 0.1871, 0.1664], ["N", 0.7092, 0.308, 0.1795], ["B", 0.7818, 0.0312, 0.7547], ["O", 0.4803, 0.8632, 0.8356], ["O", 0.0472, 0.2595, 0.9328], ["N", 0.4047, 0.1027, 0.2612], ["O", 0.0015, 0.0765, 0.49], ["Zr", 0.9123, 0.1505, 0.937], ["O", 0.2941, 0.3015, 0.0845], ["O", 0.8913, 0.0572, 0.7872], ["Zr", 0.7725, 0.9792, 0.2473], ["O", 0.8296, 0.5574, 0.0879], ["O", 0.1269, 0.6322, 0.3879], ["O", 0.4162, 0.8738, 0.2198], ["N", 0.3299, 0.3099, 0.3483], ["Zr", 0.3582, 0.8464, 0.5631], ["O", 0.654, 0.861, 0.1971], ["N", 0.7984, 0.116, 0.0848], ["B", 0.6877, 0.7254, 0.8784], ["O", 0.0241, 0.0111, 0.9845], ["O", 0.13, 0.3949, 0.7908], ["B", 0.4282, 0.7561, 0.2655], ["O", 0.1803, 0.8449, 0.5436], ["O", 0.8251, 0.6249, 0.3209], ["O", 0.131, 0.7826, 0.1846], ["Zr", 0.7342, 0.7133, 0.1629], ["O", 0.3881, 0.0028, 0.6334], ["Zr", 0.003, 0.5169, 0.7631], ["Zr", 0.7871, 0.4649, 0.5835], ["O", 0.6985, 0.988, 0.8398], ["N", 0.4907, 0.3525, 0.7468]]}, "run_times": ["r²SCAN and HSE06 on the channel's crystal in our DFT code (8 atoms): 8 s on 16 vCPUs (Intel Xeon).", "melt, quench and vibrations of the glass with PET-MAD, 6 runs (116 atoms): 2,058 to 3,428 s each on 4 vCPUs (AMD EPYC).", "r²SCAN relaxation of the glass in our DFT code, 6 runs (116 atoms): 168 to 558 s each on 16 vCPUs (AMD EPYC, Intel Xeon).", "levels of the glass in our DFT code, once with HSE06 and twice with dielectric-dependent PBE0, 6 runs (116 atoms): 211 to 579 s each on 16 vCPUs (AMD EPYC, Intel Xeon).", "melt and quench of the insulator on the channel with PET-MAD, 10 runs (289 atoms): 886 to 1,670 s each on 16 vCPUs (AMD EPYC, Intel Xeon).", "r²SCAN relaxation of the stack in our DFT code, 10 runs (385 atoms): 208 to 680 s each on 16 vCPUs (AMD EPYC, Intel Xeon)."]}